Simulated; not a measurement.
{"material": "amorphous Ti₇₁Al₂₀Nb₉ oxide", "nominal_atomic_percent": {"Al": 6.79, "Nb": 3.06, "O": 66.04, "Ti": 24.11}, "how_its_cells_were_made": "The learned potential PET-MAD-S 1.6 cooled 6 melts of about 101 atoms (starting temperature 2800 to 3300 K) at 62 to 72 K/ps, with its pressure corrected to DFT's, to 45% of their starting temperature, and then to 300 K in a few ps. VASP, in r²SCAN+rVV10 without spin, then relaxed each glass's atoms and volume at 0 K. Springs kept the hot anions from pairing. So fast a quench leaves more disorder than a real glass has, and the composition may really crystallise or unmix.", "cell": "Number 4 of 6. One cell's values scatter about the glass's.", "atoms_in_the_cell": {"Al": 7, "Nb": 3, "O": 68, "Ti": 25}, "structure": {"method": "A learned potential's quench, last relaxed in r²SCAN+rVV10 by our DFT code.", "cubic_cell_side_angstrom": 10.485, "positions_angstrom": {"Al": [[7.79, 8.36, 3.64], [0.76, 0.25, 7.56], [4.02, 5.21, 8.11], [9.56, 7.22, 9.35], [1.89, 7.71, 9.03], [7.38, 2.88, 4.24], [3.51, 10.45, 1.51]], "Nb": [[0.35, 8.1, 5.18], [0.61, 3.92, 1.2], [4.55, 7.73, 2.69]], "O": [[8.29, 6.75, 8.26], [6.41, 2.67, 10.29], [4.42, 5.81, 6.33], [0.48, 6.75, 8.47], [7.1, 8.01, 10.46], [7.33, 10.04, 3.03], [6.17, 4.18, 4.56], [5.71, 1.07, 7.53], [0.98, 8.19, 0.4], [3.38, 4.17, 1.85], [2.15, 10.42, 2.73], [5.79, 3.72, 1.85], [2.75, 6.54, 7.86], [5.46, 6.43, 8.74], [4.03, 8.77, 7.23], [1.45, 9.34, 8.56], [9.42, 8.97, 9.62], [1.63, 3.02, 10.4], [5.09, 6.56, 1.03], [4.7, 7.71, 4.71], [9.41, 3.58, 0.63], [0.03, 9.68, 6.33], [5.8, 9.42, 9.0], [0.77, 3.79, 5.72], [10.28, 0.33, 1.47], [1.36, 5.67, 0.69], [7.82, 3.32, 7.95], [8.8, 4.0, 4.74], [10.02, 1.53, 6.82], [6.51, 7.73, 2.54], [4.52, 9.05, 0.99], [2.57, 4.12, 7.44], [5.8, 1.98, 3.8], [8.92, 7.5, 2.54], [7.84, 5.13, 2.37], [8.77, 8.74, 5.13], [5.42, 4.07, 7.98], [9.39, 6.56, 0.47], [3.31, 7.38, 10.03], [4.07, 2.11, 9.41], [7.94, 1.92, 5.64], [7.29, 5.21, 10.36], [7.42, 6.75, 4.53], [4.38, 9.79, 3.2], [6.79, 10.17, 5.49], [4.16, 1.6, 1.57], [10.07, 4.46, 7.72], [3.45, 3.27, 4.74], [4.39, 0.27, 5.49], [8.0, 2.37, 2.53], [7.08, 5.55, 6.55], [2.26, 8.88, 5.31], [1.68, 1.19, 4.85], [8.07, 10.24, 7.72], [9.57, 0.59, 3.88], [4.69, 5.68, 3.48], [0.8, 2.76, 2.67], [0.55, 8.19, 3.39], [3.82, 4.69, 9.9], [6.56, 8.13, 6.76], [2.85, 7.14, 2.29], [2.36, 0.24, 0.12], [1.62, 6.64, 5.73], [7.81, 0.36, 0.36], [9.74, 6.48, 5.49], [2.16, 1.41, 7.45], [0.32, 0.94, 9.2], [0.03, 5.4, 2.76]], "Ti": [[7.99, 7.2, 6.41], [7.66, 9.66, 9.53], [0.29, 7.1, 1.73], [5.59, 9.77, 7.04], [5.76, 0.27, 4.13], [7.47, 3.71, 1.01], [2.34, 1.67, 9.35], [3.31, 5.79, 0.78], [7.57, 6.7, 1.24], [5.1, 7.94, 10.0], [3.4, 7.43, 6.19], [6.92, 5.34, 8.42], [5.74, 5.92, 5.07], [2.92, 10.34, 4.52], [8.68, 0.18, 6.03], [9.01, 5.55, 3.83], [4.61, 3.82, 3.4], [6.21, 2.51, 8.41], [4.5, 3.03, 0.56], [8.48, 0.66, 2.11], [0.67, 1.04, 3.16], [0.53, 10.02, 10.32], [9.3, 3.18, 6.59], [2.23, 2.82, 6.01], [1.1, 5.32, 7.13]]}}, "density": {"method": "The volume that VASP's r²SCAN+rVV10 gave after the learned potential's quench.", "known_error": "It was 4% from the measured density (root mean square) in 45 oxide glasses and dense films.", "g_per_cm3": 3.96}, "thermal_conductivity": {"method": "Calculated by the harmonic theory of Allen and Feldman, in r²SCAN+rVV10 without spin, by our plane-wave PAW DFT code. That relaxed the cell's atoms again at its volume, to 0.003 eV/Å, and found its force constants by perturbation theory, at 500 eV and Γ. They were interpolated to 4×4×4 wavevectors, with the long-ranged forces of the Born charges. A mode's diffusivity sums its couplings to the others by the heat flux, and we gave that sum's delta function a Gaussian's standard deviation of 1.2 meV, which is four spacings of the lower half of the modes. The modes have Bose–Einstein statistics, and the structure is frozen at every temperature. Anharmonicity, the long free paths of sound waves, any electrons' heat and a film's interfaces are left out.", "known_error": "It usually reads low, and it failed its check on films. For about 55 bulk oxide glasses at room temperature, it gave a median 0.8 of the measured value, and 0.65 to 1.1 for eight in ten. About a quarter of those were measured as diffusivities, which we multiplied by our own heat capacities. For 19 oxide and nitride films the median was 0.8 too, but that range was 0.5 to 1.6, and it predicted the changes between one laboratory's films no better than assuming none. In–Zn and In–Ga–Zn oxides read 0.45 to 0.75, and no oxide of Hf or Zr could be checked. Other temperatures are nearly unchecked, and the cold values can be much lower still, as Si₃N₄'s was at 100 K.", "at_300_k_w_per_m_k": 1.27, "along_x_y_and_z_at_300_k_w_per_m_k": [1.29, 1.23, 1.29], "by_temperature_w_per_m_k": {"100 K": 0.52, "150 K": 0.799, "200 K": 1.01, "250 K": 1.16, "300 K": 1.27, "400 K": 1.41, "500 K": 1.49, "600 K": 1.54}}, "dielectric_response": {"method": "Perturbation theory in r²SCAN+rVV10 by our DFT code, on a shifted 2×2×2 mesh, with the ions' part from the harmonic modes at Γ. One soft mode can dominate that part in a cell.", "known_error": "These weren't themselves checked against measurements. In 356 oxide cells both constants were a median 2% above those of a method in VASP, whose static constant erred by about 25% against measured oxides. That one was 1.6 to 1.8 times too high for five of nine films with much La or Zr, and only 0.4 to 0.6 of the four highest measured constants, those of Nb₂O₅, SrTa₂O₆, LaLuO₃ and a bismuth borate.", "electronic_dielectric_constant": 5.12, "static_dielectric_constant": 27.7, "mean_born_charges_e": {"Al": 3.36, "Nb": 5.83, "O": -2.49, "Ti": 5.13}}, "run_times": ["r²SCAN+rVV10 relaxation, perturbation theory with a field and Allen–Feldman sums in our DFT code (103 atoms): 515 s on 16 vCPUs (AMD EPYC)."]}